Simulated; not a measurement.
{"series": "XPS lines: Impurities in place of the oxide's cation at interface 1, in a stack of amorphous Al₂O₃ between W(110) electrodes with 6.2 more O per nm², by the element", "what_changes": "the element. The atom with the hole differs too, as each member says", "about": "These values are gathered from the members' own records, and the series may have further members that aren't given here. A pair of members is compared in the methods that have both. The methods disagree on it if two put it in opposite orders, each by more than any stated margin, and it's otherwise too close to tell if one is within that margin. Signs are counted likewise. A percentage is null where the mean size is within the margin. Agreement between methods doesn't show that they're right.", "quantities": [{"quantity": "the change that the defect makes in an atom's O 1s binding energy, in eV", "methods_and_checks": ["XPS binding energies by ΔSCF in VASP 6.6.1, with plane waves to 420 eV and PAW potentials, in the meta-GGA r²SCAN, the meta-GGA LAK and the GGA PBEsol, each self-consistent. A binding energy is the total energy with one core electron taken from one atom, less the ground state's, with the atoms held. The valence electrons relax about the hole. The hole is spherical and has no spin, and the other core electrons are frozen, so there are no multiplets, spin–orbit splittings, satellites or widths. The structures were relaxed beforehand in our DFT code's r²SCAN. The runs have the one k-point (¼, ¼, 0), 0.2 eV of Gaussian smearing and no spin. The electron goes to the Fermi level, so the cell stays neutral. The hole's periodic images are removed by this study's own model of a Gaussian charge between grounded plates, with the oxide's calculated optical permittivity. The metal's electrons screen the hole, partly on its own atom, whose gain is counted in the bands within about 1 eV of the Fermi level. Holes are made only in the metal and within about 5.5 Å of it, since in so small a cell a further one and its images can pull the oxide's conduction band down to the Fermi level. The defect has the lowest form that a search found near its site, from starts that were built by rule or proposed by learned potentials. It's named as it was built, and its bonds show what it became. Only a few of the added and near atoms have a hole. Most near ones were picked for a bond to an added atom or for the largest change of their potential in our DFT code, so they aren't typical. The Fermi level sets its charge. Its own images are removed by that model too, with the static permittivity and a charge that is fitted to the far atoms' levels. Each binding energy is calculated as a difference from the same line in a gas, and put on an absolute scale by the measured O 1s at 539.9 eV in H₂O (as given in Huang, J. Chem. Theory Comput., 20, 7990, 2024). A shift uses no measured value. Against measurements, this study's HSE06 values (r²SCAN's at metals) were off on average by 0.32 eV (28.4%) in 55 shifts of atoms at interfaces or defects (with the right sign in 50 of the 51 of 0.3 eV or more), 0.33 eV (12.1%) in 16 shifts between layers (with the right sign in 16 of the 16 of 0.3 eV or more) and 0.42 eV (42% of a typical shift of 1 eV) in 38 lines counted from another element's or from a metal's Fermi level. Our marks are 25% with nine right signs in ten for each of the first two groups, and 0.5 eV for the third. By those, the first misses. Without GeO₂'s values, whose miss led us to change Ge's PAW file, the first group was 0.29 eV (26.6%) off, and the first misses. 49 more measured values have no calculated one. A measured peak's assignment to a bonding is itself often inferred, and some were measured on another shell, as Ga's and Ge's 3d. Of the shifts in the first two groups, O's 12 were 0.50 eV (32.1%) off. As a test of the frozen core, HSE06's shifts between gas molecules were set against all-electron ΔSCF in PySCF: O 1s was, on average over 15 shifts, 0.02 eV (1%) off. Each value is one atom's, in one small model, and atoms of one bonding differ by a few tenths of an eV in a glass. The core is frozen but for the hole."], "members": [{"member": "Si in place of Al (built at Al201), 3.1 Å into the amorphous Al₂O₃ from the electrode's outer plane at interface 1: O149, bonded to the added Si, with bonds to two Al and one Si", "note": "With the defect, 4 bonds beyond the defect's own atoms have formed or broken, so the changes include a rearrangement of the stack.", "r²SCAN": 0.96, "LAK": 0.97, "PBEsol": 0.91}, {"member": "Si in place of Al (built at Al201), 3.1 Å into the amorphous Al₂O₃ from the electrode's outer plane at interface 1: O184, bonded to the added Si, with bonds to three Al and one Si", "note": "With the defect, 4 bonds beyond the defect's own atoms have formed or broken, so the changes include a rearrangement of the stack.", "r²SCAN": 0.73, "LAK": 0.75, "PBEsol": 0.68}, {"member": "W in place of Al (built at Al201), 2.4 Å into the amorphous Al₂O₃ from the electrode's outer plane at interface 1: O228, bonded to the added W, with bonds to two Al and one W", "note": "With the defect, 12 bonds beyond the defect's own atoms have formed or broken, so the changes include a rearrangement of the stack.", "r²SCAN": -2.17, "LAK": -2.21, "PBEsol": -2.0}], "agreement": {"margin": 0.1, "all methods": {"on_each_member's_sign": {"agree": 3, "disagree": 0}, "on_each_pair's_order": {"agree": 3, "disagree": 0}}, "LAK against r²SCAN": {"on_each_member's_sign": {"agree": 3, "disagree": 0}, "on_each_pair's_order": {"agree": 3, "disagree": 0}, "mean_difference": -0.00333, "mean_absolute_difference_as_percent_of_the_mean_size": 1.8, "mean_absolute_difference_in_changes_between_members_as_percent_of_their_mean_size": 1.9}, "PBEsol against r²SCAN": {"on_each_member's_sign": {"agree": 3, "disagree": 0}, "on_each_pair's_order": {"agree": 3, "disagree": 0}, "mean_difference": 0.0233, "mean_absolute_difference_as_percent_of_the_mean_size": 7.0, "mean_absolute_difference_in_changes_between_members_as_percent_of_their_mean_size": 7.0}}}]}